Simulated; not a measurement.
{"step": "CHCHCHC* → CCHCHC* + H*", "face": "tetragonal MoSi₂(110)", "about": "Part of a network of reactions for the thermal atomic layer deposition of MoSi2 on itself. The slab was cut from the crystal at rev-vdW-DF2's lattice (a = 3.215, c = 7.867 Å), and is 6.8 Å thick, with its lowest 50% of atoms held and Mo and Si outermost. In rev-vdW-DF2 its surface energy is 8% above that of the lowest face that was tried, (112), at chemical potentials midway between those of the film's equilibria with its two neighbouring solids. In rev-vdW-DF2's tests of this slab with Cl, CO and an adatom, a finer k-mesh than the energies' moved an energy of adsorption by up to 0.005 eV (0.2%), a wider cell (where the site was the same) by 0.007 eV (0.3%), and more held layers by 0.04 eV (2.1%), where the percentages are of those energies' mean size. The film is taken to be this form of the crystal, though it may grow in another, or be amorphous.", "method": "Plane-wave PAW DFT in our DFT code. rev-vdW-DF2 made the structures and vibrations, from starts that learned potentials proposed, and r²SCAN+rVV10, optB88-vdW and RPBE are single points on those structures. optB88-vdW is close kin to rev-vdW-DF2, so their agreement shows little, and RPBE has no dispersion, so it binds large fragments too weakly. A star marks what is adsorbed. Each fragment is alone in its cell on a clean face, where a film that grows is crowded and rough. Energies are electronic, with no zero-point energy unless they say so. The slab is Mo28Si56, with its lowest 42 atoms held, in a cell of 1.25 nm² by 25 Å, with a dipole correction. Its k-mesh is 2×2 shifted for structures and 3×3 for energies, which are extrapolated from a Gaussian smearing of 0.2 eV. Each energy had a search for lower electronic states. rev-vdW-DF2's also tested for a magnet, and the other methods have spin only where it found one. Wavenumbers are with the slab held still, so by the reduced mass the stretch of a bond to one of its atoms is too low, by up to about half where that atom is much the lighter. Reactants and products are each at their lowest found, and apart, from runs that aren't among those timed here. Atoms count as bonded within 1.22 times the sum of their covalent radii plus 0.1 Å, and hollows of different stacking aren't told apart.", "search": "The learned potential PET-MAD began 18 scans and 40 guesses with the bonds half made, and refined the lowest, which it also tried at 24 other places. Another learned potential climbed from 32 copies of the lowest tops. DFT tried 3 of the lowest paths, and a lower one may exist. Moves between sites and conformers are taken to be faster than the step. One calculator jumped between all these structures, which is the likely cause of any warning on its trajectory's energy.", "known_errors": ["Against 15 barriers of small molecules on Ru, Rh, Ir and NiAl, derived from measurements (three are those of functionals that match molecular beams, one of them RPBE), the mean absolute error was 0.41 eV (46% of the mean size) in rev-vdW-DF2, 0.50 (55%) in r²SCAN+rVV10, 0.35 (39%) in optB88-vdW and 0.16 (18%) in RPBE. On average rev-vdW-DF2 put the 7 from the gas 0.56 eV (77%) too low, the 5 splittings on the surface 0.29 eV (31%) too low and the 3 recombinations 0.28 eV (22%) too high. In rev-vdW-DF2, 29 differences between them of over 0.2 eV (0.87 on average) were 58% off, and 86% had the right sign. So rev-vdW-DF2 missed our pass mark (0.2 eV and 25%, with differences under 50% off and 85% right in sign). RPBE met it. Trends between faces are barely tested. No measured case had a halogen, a precursor or a large ligand, or was on Mo or a silicide.", "A random 162 steps were searched again on PET-MAD alone, about three times as hard and from another seed. In rev-vdW-DF2 its top was over 0.1 eV lower (about 14% of a typical barrier) in 24, and that much higher in 11. Only 10 of the lower ones were converged saddles that lead to the products, and those were at most 0.5 eV lower.", "As a test of the program alone, VASP made r²SCAN+rVV10 single points on the same structures for 1099 steps of smaller fragments without spin. Its barriers differed from our DFT code's by a mean 0.004 eV (0.6% of their mean size), and by at most 0.03."], "outcome": "The top is a saddle that was converged on DFT's forces, with a negative curvature along its mode. DFT relaxations from its two sides gave the structures before and after it. Those could stop at 0.05 eV/Å, so either may be a shelf and no true minimum.", "top_above_the_reactants_eV": {"rev-vdW-DF2": 0.77, "r²SCAN+rVV10": 0.81, "optB88-vdW": 0.85, "RPBE": 0.97, "range": "0.20 eV, 24% of their mean size (0.08 eV without RPBE)"}, "reaction_energy_eV": {"rev-vdW-DF2": 0.03, "r²SCAN+rVV10": -0.01, "optB88-vdW": 0.05, "RPBE": 0.23, "range": "0.24 eV, of values near zero (0.06 eV without RPBE)", "signs": "too near zero to tell"}, "rates": {"about": "By transition-state theory, at kT/h over the highest in free energy of the top and the two sides, with no tunnelling, diffusion or count of equivalent paths. Where two fragments meet, a constant is per site, and is to be multiplied by both coverages. The adsorbate's atoms vibrate harmonically on a rigid slab, with imaginary modes and those under 50 cm⁻¹ raised to that, which understates the entropy of what is loosely bound.", "°C": [200, 300, 400], "forward": {"rev-vdW-DF2_zero_point_change_to_the_top_eV": -0.16, "rev-vdW-DF2_prefactor_over_the_top_at_300_°C_per_s": "7.7e+12", "log10_rate_constant_per_s": {"rev-vdW-DF2": [6.3, 7.5, 8.3], "r²SCAN+rVV10": [5.9, 7.2, 8.1], "optB88-vdW": [5.5, 6.8, 7.8], "RPBE": [4.2, 5.8, 6.9], "range": [2.1, 1.7, 1.4], "range_without_RPBE": [0.8, 0.7, 0.5]}}, "backward": {"rev-vdW-DF2_zero_point_change_to_the_top_eV": -0.01, "rev-vdW-DF2_prefactor_over_the_top_at_300_°C_per_s": "4.5e+12", "log10_rate_constant_per_s": {"rev-vdW-DF2": [4.9, 6.2, 7.2], "r²SCAN+rVV10": [4.1, 5.6, 6.6], "optB88-vdW": [4.4, 5.8, 6.8], "RPBE": [4.9, 6.3, 7.2], "range": [0.8, 0.7, 0.6], "range_without_RPBE": [0.8, 0.6, 0.6]}}}, "in_rev-vdW-DF2": {"apart": {"CHCHCHC*": "C to 2 Mo and 2 Si; C to 1 Mo (×2); C to 1 Mo and 1 Si", "CCHCHC*": "C to 2 Mo and 2 Si (×2); C to 1 Mo (×2)", "H*": "H to 1 Mo"}, "along_the_path": {"before": {"eV_against_the_top_on_the_structures_mesh": -0.11, "parting_C6–H7_Å": 1.18, "bonded": "C to 2 Mo and 2 Si; C to 1 Mo (×2); C to 1 Mo and 2 Si; H to 1 Mo"}, "top": {"eV_against_the_top_on_the_structures_mesh": 0.0, "parting_C6–H7_Å": 1.48, "bonded": "C to 2 Mo and 2 Si (×2); C to 1 Mo (×2); H to 1 Mo"}, "after": {"eV_against_the_top_on_the_structures_mesh": -0.78, "parting_C6–H7_Å": 2.94, "bonded": "C to 2 Mo and 2 Si (×2); C to 1 Mo (×2); H to 1 Mo"}}, "at_the_top": {"bonds_to_the_slab_Å": {"C1–Si(s)": [1.8, 1.88], "C1–Mo(s)": [2.37, 2.5], "C2–Mo(s)": [2.39], "C4–Mo(s)": [2.46], "C6–Si(s)": [1.84, 1.93], "C6–Mo(s)": [2.32, 2.63], "H7–Mo(s)": [1.85]}, "own_bonds_Å": {"C1–C2": 1.45, "C2–H3": 1.09, "C2–C4": 1.41, "C4–H5": 1.09, "C4–C6": 1.46}, "bader_charge_e": -3.24, "bader_charges_e": {"C1": -1.64, "C2": -0.09, "H3": 0.06, "C4": -0.08, "H5": 0.06, "C6": -1.43, "H7": -0.12}, "work_function_eV": {"clean": 4.45, "with_it": 4.33}, "d_band_centre_of_the_bonded_atoms_when_clean_eV": -0.11, "largest_move_of_a_slab_atom_Å": 0.39, "wavenumbers_cm-1": "867i 226 249 356 405 468 500 552 610 746 779 840 865 1060 1123 1162 1320 1371 1551 3064 3081", "structure_Å": "C1 0.00 0.00 0.94; C2 -0.81 -0.50 2.02; H3 -1.29 0.16 2.75; C4 -1.01 -1.89 2.04; H5 -1.67 -2.38 2.76; C6 -0.30 -2.68 1.03; H7 0.72 -3.56 1.64; Si(s) -0.36 1.47 -0.04; Si(s) 0.63 -1.43 -0.11; Mo(s) 2.20 0.62 -0.07; Mo(s) -1.96 -0.92 -0.02; Si(s) -1.33 -3.73 -0.07; Mo(s) 1.32 -3.92 -0.07"}}, "run_times": ["a search for a fragment's poses with the learned potential PET-MAD (91 atoms): 650 s on 16 vCPUs (AMD EPYC).", "a search for a step's saddles with the learned potential PET-MAD (91 atoms): 905 s on 16 vCPUs (AMD EPYC).", "rev-vdW-DF2 search for a saddle and its ends in our DFT code, with the learned potential PET-MAD choosing the steps, 2 runs (91 atoms): 419 to 886 s each on 16 vCPUs (Intel Xeon).", "rev-vdW-DF2 relaxation of a slab in our DFT code (84 atoms): 23 s on 16 vCPUs (AMD EPYC).", "rev-vdW-DF2 single point on a slab in our DFT code, with a search for lower electronic states, 3 runs (84 to 91 atoms): 23 to 313 s each on 16 vCPUs (AMD EPYC).", "r²SCAN+rVV10 single point on a slab in our DFT code, with a search for lower electronic states, 2 runs (84 to 91 atoms): 89 to 117 s each on 16 vCPUs (AMD EPYC).", "optB88-vdW single point on a slab in our DFT code, with a search for lower electronic states, 2 runs (84 to 91 atoms): 34 to 108 s each on 16 vCPUs (AMD EPYC, Intel Xeon).", "RPBE single point on a slab in our DFT code, with a search for lower electronic states, 2 runs (84 to 91 atoms): 37 to 50 s each on 16 vCPUs (AMD EPYC).", "searches for saddles and their ends with a learned potential, and not DFT (91 atoms): 16 s on one shared H100.", "rev-vdW-DF2 force constants of an adsorbate by finite differences in our DFT code, 2 runs (91 atoms): 440 to 758 s each on 16 vCPUs (AMD EPYC, Intel Xeon)."]}